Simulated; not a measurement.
{"formula": "Ta3Sb2S6", "space_group": "P6_3/mcm", "property": "relaxed structure and formation energy", "method": {"name": "r²SCAN", "program": "dft", "known_error": "On compounds other than oxides and halides in our tests, it missed measured formation enthalpies by 0.06 eV per atom and volumes by 1.6% on average. Its competing phases and elements may have used any of our builds. Put on one zero, their energies agreed within 0.13 meV per atom in nine of ten, but about one magnetic run in fifty ended in another state."}, "notes": ["A learned potential took the relaxation's first steps, and DFT finished it. No distortion of lower symmetry was looked for, except any that an order of spins or orbitals brings, so the crystal may be unstable against one.", "The values with spin–orbit coupling rest on a further run, with no atom moved. All the others leave it out.", "The hull is built from a list of measured and predicted phases of these elements, in the same method. Most of those were relaxed by a learned potential and then loosely by DFT, which in a few left the potential's cell as it was.", "In our tests the cohesive energies of 22 transition metals missed by 0.4 eV per atom on average, and a compound carries its elements' errors in proportion.", "The states at the Fermi level are averaged over about 0.1 eV.", "A label such as S1 counts that element's sites, in the structure's order.", "The formation energy is relative to bcc Ta, rhombohedral Sb and orthorhombic S₈.", "Our list of phases has no other structure of this formula, so none was compared."], "structure": {"cell": {"a": 5.723, "c": 17.119}, "sites": [["Ta", "6g", 0.3264, 0, 0.25], ["Sb", "4d", "1/3", "2/3", 0], ["S", "4e", 0, 0, 0.1568], ["S", "8h", "1/3", "2/3", 0.1602]], "relaxed_in": "r²SCAN", "before_relaxation": {"source": "a guess, made by putting other elements into another crystal's structure, and relaxing or resizing it with learned potentials", "space_group": "P6_3/mcm", "cell": {"a": 5.727, "c": 17.285}, "sites": [["Ta", "6g", 0.327, 0, 0.25], ["Sb", "4d", "1/3", "2/3", 0], ["S", "4e", 0, 0, 0.1584], ["S", "8h", "1/3", "2/3", 0.161]]}}, "values": {"formation_energy_eV_per_atom": -0.959, "energy_above_hull_meV_per_atom": 22, "cohesive_energy_eV_per_atom": 5.2, "band_gap_eV": 0.0, "states_at_fermi_level_per_eV_per_atom": 0.32, "unenhanced_sommerfeld_coefficient_mJ_per_K2_per_mol_of_atoms": 0.75, "density_g_per_cm3": 6.69, "volume_Å3_per_atom": 22.07, "magnetic_order": "none", "formation_energy_with_spin_orbit_eV_per_atom": -0.958, "band_gap_with_spin_orbit_eV": 0.0, "states_at_fermi_level_with_spin_orbit_per_eV_per_atom": 0.3, "dimensions_of_bonding": 3, "is_polar": false, "nearest_neighbours_Å": {"Ta–S": 2.46, "Sb–S": 2.74}, "neighbours": {"Ta": "6 S (2 at 2.46 and 4 at 2.47 Å) and 6 Ta (2 at 3.24 and 4 at 3.34 Å) [TaS₆ trigonal prism]", "Sb": "2 S at 2.74 Å (180° apart)", "S1": "3 Ta at 2.46 Å", "S2": "3 Ta at 2.47 Å and 1 Sb at 2.74 Å"}, "shortest_distances_of_other_pairs_Å": {"Sb–Sb": 3.3}, "lowest_mixture_of_other_formulas": [{"formula": "TaS2", "space_group": "P6_3/mmc", "share_of_atoms": 0.818, "formation_energy_eV_per_atom": -1.2, "structure_is_from": "the Materials Project"}, {"formula": "Sb", "share_of_atoms": 0.182}], "energy_above_that_mixture_meV_per_atom": 22}, "notes_on_the_results": {"notes": ["Through its 6 S, Ta shares edges with 6 Ta. That count leaves out Sb.", "The relaxed crystal is itself among the listed phases, one built by analogy with a form of Bi₂Ta₃S₆.", "No lower state came from starting with parallel or opposed spins."]}, "run_times": {"relaxation_and_ground_state": ["The learned potential PET-MAD, first guess at the structure, which DFT may not use (22 atoms): 12 s on 4 vCPUs (Intel Xeon).", "r²SCAN single point, 6 runs (22 atoms): from 17 s to 29 s (both of those: 72 k-points, spin-polarised, light settings) on 4 vCPUs (AMD EPYC), summing to 2.2 min.", "r²SCAN single point, 6 runs: from 6 s (22 atoms, 243 k-points) to 34 s (44 atoms, 36 k-points, spin-polarised, light settings) on 16 vCPUs, summing to 2.2 min.", "r²SCAN relaxation, 2 runs (22 atoms): 18 s (147 k-points, 5 steps) and 21 s (243 k-points, 4 steps) on 16 vCPUs (Intel Xeon).", "r²SCAN single point with band energies (22 atoms, 147 k-points, bands at 57 k-points): 10 s on 16 vCPUs (AMD EPYC).", "r²SCAN single point with density of states (22 atoms, 50 k-points, 400-point k-mesh for the density of states): 14 s on 16 vCPUs (Intel Xeon).", "r²SCAN+SOC single point with density of states (22 atoms, 50 k-points, 400-point k-mesh for the density of states): 31 s on 16 vCPUs (Intel Xeon).", "Together these used 70 vCPU-minutes."]}}